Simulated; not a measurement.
{"formula": "Gd3GaO6", "space_group": "Cmc2_1", "property": "lattice thermal conductivity", "of": {"temperature_K": 300}, "method": {"name": "the phonons' Boltzmann equation with three-phonon, four-phonon and isotope scattering but none by spins, and wave-like tunnelling between branches, on forces from r²SCAN", "program": "The DFT code, phono3py 4.13 and FourPhonon 1.3, with our own scripts for the force constants", "known_error": "In our test of r²SCAN near 300 K on 44 crystals that are bonded in three dimensions, it lay typically 13% above single crystals' measured values and 50% above polycrystals', and one in ten was off by a factor of 2. None of those was a metal or a magnet, or held hydrogen."}, "notes": ["The conductivity is a mean over directions, for the perfect lattice as it is at 0 K, whether or not that survives to this temperature.", "The force constants were fitted to the forces in 70 randomly displaced supercells, with Born charges found by perturbation theory with PBEsol, on the crystal as relaxed in that.", "The forces are those of its antiferromagnetic order at 0 K. Heat that the spins carry is left out, and so is their scattering of phonons. In our test at 300 K, MnF₂, MnO and MnTe, and NiO and Fe₂O₃ with a U, came out at 0.7 to 1.4 times their measured conductivities, but Cr₂O₃ at 3.4 times.", "The strongest bonds set the cubic forces' share, which says little of a loosely held atom.", "The carriers' medians are weighted by the heat that each mode carries, and that of the free path needn't be the product of the other two. These medians follow whichever modes still carry the heat, so more scattering can raise them.", "Branches are counted from the lowest at each wavevector.", "The phonons' mesh has 270 wavevectors, and a listed mode's share of the heat is that of all its equivalent wavevectors together. The modes nearest Γ also stand for the longer waves that the mesh misses, so their shares, and those of the lowest frequencies, depend on the mesh.", "Tunnelling between branches is in the conductivity, and is left out of the shares of the heat and of the medians. Tunnelling isn't calculated again for any figure in grains, with one isotope or without four-phonon scattering.", "The grains' walls are taken to scatter every phonon.", "The heat capacity and the diffusivity too are the vibrations' alone.", "Wavevectors q are in the reciprocal axes of the conventional cell.", "The remaining notes are on the crystal's structure and ground state.", "The gap in r²SCAN is typically 20 to 30% too narrow, by our tests.", "r²SCAN can choose the wrong magnetic order, or give one to a crystal that really has none."], "caution": "The crystal's structure or ground state is in some doubt; see the notes after the results.", "values": {"conductivity_W_per_m_K": 5.0, "conductivity_by_axis_W_per_m_K": {"a": 4.9, "b": 4.0, "c": 6.2}, "isotopically_pure_conductivity_W_per_m_K": 5.1, "conductivity_in_100_nm_grains_W_per_m_K": 3.1, "lattice_thermal_diffusivity_mm2_per_s": 2.1, "isochoric_heat_capacity_MJ_per_m3_K": 2.41, "heat_carriers": {"median_free_path_nm": 65, "median_speed_km_per_s": 2.6, "median_lifetime_ps": 19, "percent_of_heat_capacity_that_carries_half_the_heat": 0.5}, "frequency_below_which_heat_is_carried_cm-1": {"50%": 51, "90%": 135}, "percent_of_heat_by_frequency_cm-1": {"0 to 50": 49, "50 to 75": 26, "75 to 100": 9, "100 to 125": 4, "125 to 150": 4, "150 to 175": 2, "175 to 200": 1, "200 to 225": 1, "over 225": 4}, "percent_of_heat_by_branch": {"1": 19, "2": 32, "3": 26, "4": 5, "5": 2, "6": 1, "7 to 60": 15}, "modes_that_carry_the_most_heat": [{"branch": 3, "at": "q = (0, 0, 1/9)", "equivalent_wavevectors": 2, "frequency_cm-1": 41, "speed_km_per_s": 5.9, "lifetime_ps": 53, "percent_of_heat": 6.3}, {"branch": 3, "at": "q = (1/5, 0, 0)", "equivalent_wavevectors": 2, "frequency_cm-1": 41, "speed_km_per_s": 5.5, "lifetime_ps": 43, "percent_of_heat": 5.0}, {"branch": 2, "at": "q = (1/5, 0, 1/9)", "equivalent_wavevectors": 4, "frequency_cm-1": 32, "speed_km_per_s": 3.1, "lifetime_ps": 68, "percent_of_heat": 4.5}, {"branch": 2, "at": "q = (1/5, 1/3, 0)", "equivalent_wavevectors": 4, "frequency_cm-1": 38, "speed_km_per_s": 3.0, "lifetime_ps": 48, "percent_of_heat": 3.6}, {"branch": 3, "at": "q = (1/5, 0, 1/9)", "equivalent_wavevectors": 4, "frequency_cm-1": 54, "speed_km_per_s": 5.1, "lifetime_ps": 19, "percent_of_heat": 3.3}, {"branch": 2, "at": "q = (1/5, 1/3, 1/9)", "equivalent_wavevectors": 8, "frequency_cm-1": 42, "speed_km_per_s": 2.7, "lifetime_ps": 28, "percent_of_heat": 3.0}, {"branch": 3, "at": "q = (0, 1/3, 0)", "equivalent_wavevectors": 2, "frequency_cm-1": 54, "speed_km_per_s": 5.2, "lifetime_ps": 19, "percent_of_heat": 2.9}, {"branch": 3, "at": "q = (0, 1/3, 1/9)", "equivalent_wavevectors": 4, "frequency_cm-1": 63, "speed_km_per_s": 5.0, "lifetime_ps": 13, "percent_of_heat": 2.8}], "heat_capacity_weighted_anharmonic_linewidth_percent_of_frequency": 2.0, "cubic_forces_at_classical_thermal_displacements_percent_of_harmonic": 16, "four_phonon_percent_of_heat_carrying_phonons_scattering": 5, "tunnelling_percent_of_conductivity": 7}, "measured": ["Measured: thermal conductivity 3.2 W/(m K) (polycrystal, 98% dense, 295 K, laser flash)."], "structure": {"cell": {"a": 8.984, "b": 11.264, "c": 5.477}, "sites": [["Gd", "4a", 0, 0.1032, 0], ["Gd", "8b", 0.193, 0.3944, 0.0452], ["Ga", "4a", 0, 0.3074, 0.5777], ["O", "4a", 0, 0.2846, 0.2456], ["O", "4a", 0, 0.4594, 0.7142], ["O", "8b", 0.1563, 0.2375, 0.7508], ["O", "8b", 0.16, 0.0152, 0.2741]], "relaxed_in": "r²SCAN", "starting_structure": "a measured one from the Crystallography Open Database"}, "ground_state": {"method": "r²SCAN", "program": "dft", "energy_above_hull_meV_per_atom": 0, "magnetic_order": "antiferromagnetic", "kind_of_order_is_decided_in_this_method": false}, "notes_on_the_results": {"notes": ["The conductivity would be 5% higher without four-phonon scattering, and unchanged in the relaxation-time approximation.", "Our own correction for the longest sound waves, which phono3py's mesh samples poorly, gives 17% of the conductivity.", "A separate calculation of its harmonic spectrum, by frozen waves, found no imaginary mode at its own wavevectors.", "The remaining notes are on the crystal's structure and ground state.", "The magnetic order is undecided, since the lowest states are too close to rank with confidence."]}, "run_times": {"this_property": ["Drawing of randomly displaced supercells: 2 s on 4 vCPUs (AMD EPYC).", "r²SCAN single point, 74 runs (spin-polarised): from 31 s (60 atoms, 4 k-points) to 7.5 min (100 atoms, 4 k-points) on 16 vCPUs, summing to 2.8 h.", "PBEsol single point (20 atoms, 48 k-points, spin-polarised): 32 s on 4 vCPUs (AMD EPYC).", "PBEsol single point (20 atoms, 180 k-points, spin-polarised): 48 s on 16 vCPUs (AMD EPYC).", "PBEsol relaxation (20 atoms, 48 k-points, spin-polarised, 6 steps): 50 s on 16 vCPUs (AMD EPYC).", "PBEsol single point with band energies, 2 runs (20 atoms, 180 k-points, spin-polarised): 56 s (bands at 10 k-points) and 73 s (bands at 77 k-points) on 16 vCPUs (AMD EPYC).", "PBEsol DFPT permittivity and Born charges with their ground state (20 atoms, 48 k-points, 96-point k-mesh for the field's response in a reduced basis, spin-polarised): 2.6 min on 16 vCPUs (AMD EPYC).", "phono3py and FourPhonon, phonon Boltzmann transport with three-phonon scattering and randomly sampled four-phonon processes, after a fit of force constants to given forces (20 atoms, 270 three-phonon q-points): 5.4 min on 16 vCPUs (Intel Xeon).", "Together these used 48 vCPU-hours."]}}